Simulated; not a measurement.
{"fragment": "Si", "formula": "Si", "covered_by": "Si*, 8 in the cell, or 4.5 a nm²", "face": "Rh(211)", "about": "Part of a network of reactions for the thermal atomic layer deposition of Rh on itself. The slab was cut from the crystal at rev-vdW-DF2's lattice (a = 3.811 Å), and is 8.4 Å thick, with its lowest 50% of atoms held. It has (111) terraces three atoms wide, between (100) steps. In rev-vdW-DF2's tests of this slab with Cl, CO and an adatom, a finer k-mesh than the energies' moved an energy of adsorption by up to 0.02 eV (1.3%), a wider cell (where the site was the same) by 0.006 eV (0.4%), and more held layers by 0.03 eV (1.7%), where the percentages are of those energies' mean size. The clean slab has no moment in rev-vdW-DF2, but r²SCAN+rVV10 has a magnetic state that is 2 meV an atom lower, which isn't used.", "method": "Plane-wave PAW DFT in our DFT code. rev-vdW-DF2 made the structures and vibrations, from starts that learned potentials proposed, and r²SCAN+rVV10, optB88-vdW and RPBE are single points on those structures. optB88-vdW is close kin to rev-vdW-DF2, so their agreement shows little. RPBE has no dispersion, so it binds large fragments too weakly, to the slab and to each other. A star marks what is adsorbed. Energies are electronic, with no zero-point energy unless they say so. PET-MAD ran with D3 dispersion. The slab is Rh120, with its lowest 60 atoms held, in a cell of 1.78 nm² by 22.5 Å, with a dipole correction. Its k-mesh is 2×2 shifted for structures and 2×2 shifted for energies, which are extrapolated from a Gaussian smearing of 0.2 eV. Each energy had a search for lower electronic states. rev-vdW-DF2's also tested for a magnet, and the other methods have spin only where it found one. In a bond or a structure the slab's atoms are marked (s) and the layer's (l), and z is from the slab's highest atom under the layer alone. Atoms count as bonded within 1.22 times the sum of their covalent radii plus 0.1 Å, and hollows of different stacking aren't told apart. Wavenumbers are with the slab held still, so by the reduced mass the stretch of a bond to one of its atoms is too low, by up to about half where that atom is much the lighter. The layer is held still too, so the stretch of a heavy atom's bond to one of its light atoms can be several times too low. The layer serves as the surface. Its atoms stay near their places in the lowest arrangement found in which all touch the slab, and none of the slab's moves by over about 1.8 Å. Each energy is taken against that layer alone. Whatever the equation names is added to the whole layer. Whether such a layer would form, or last at a process's temperature, isn't tested here.", "the_layer_alone_in_rev-vdW-DF2": {"copies_by_their_bonds": {"Si to 5 Rh": 8}, "contacts_of_bonding_length_between_copies": {"Si–Si": 6}}, "known_errors": ["Against 9 binding energies of H, O and small molecules on Ru, Rh and Ir, derived from measurements, the mean absolute error was 0.33 eV (29% of the mean size) in rev-vdW-DF2, 0.49 (43%) in r²SCAN+rVV10, 0.33 (29%) in optB88-vdW and 0.29 (25%) in RPBE. In rev-vdW-DF2, all of them were too strong. RPBE's error is mostly that of NH₃ and two alkanes, which it binds too weakly or not at all. In rev-vdW-DF2, 7 differences between them of over 0.2 eV (0.61 on average) were 25% off, and 100% had the right sign. So rev-vdW-DF2 missed our pass mark (0.2 eV and 25%, with differences under 50% off and 85% right in sign). Trends between faces are barely tested. No measured case had a halogen, a precursor or a large ligand, or was on Mo or a compound.", "No measured case had B, Si, P, a bare cluster or a C–C scission, and the error in an energy of formation grows with each atom.", "That check is of clean faces. Among spectators only two values were checked, water's binding among O on Ru and CO's barrier to burning among O on Rh (with 0.44 of a layer, against the measured 0.5), and the mean absolute error was 0.18 eV (20% of the mean size) in rev-vdW-DF2, 0.33 (37%) in r²SCAN+rVV10, 0.18 (21%) in optB88-vdW and 0.27 (30%) in RPBE. These are too few for a pass.", "A lower arrangement may exist. A fragment that is no step's reactant has seldom had such a start.", "Of 161 random states and tops on covered faces, a search twice as long from another seed found one lower by over 0.1 eV for 29 (18%), by 1.12 eV at most, and only a higher one for 25. It found one for 1 of the 2 that had none.", "In 14 random cases with no spin in the narrower cells, VASP's r²SCAN+rVV10 gave the saddles' heights over their two ends within 0.008 eV of this program's on average (1.0% of their mean size), and 0.04 eV at worst."], "search": "The learned potential PET-MAD relaxed 32 starts. Another learned potential relaxed the lowest again, with more starts. DFT relaxed 4 of the proposed structures.", "reaction": "SiH4(g) → Si* + 2 H2(g)", "its_energy_eV": {"covered": {"rev-vdW-DF2": -1.73, "r²SCAN+rVV10": -1.87, "optB88-vdW": -1.46, "RPBE": -1.41, "range": "0.46 eV, 28% of their mean size (0.41 eV without RPBE)", "signs": "agree"}, "clean": {"rev-vdW-DF2": -2.47, "r²SCAN+rVV10": -2.62, "optB88-vdW": -2.29, "RPBE": -2.06}}, "rise_from_the_clean_face_eV": {"rev-vdW-DF2": 0.74, "r²SCAN+rVV10": 0.75, "optB88-vdW": 0.82, "RPBE": 0.64, "range": "0.18 eV, 24% of their mean size (0.08 eV without RPBE)", "signs": "agree"}, "in_rev-vdW-DF2": {"bonded": "Si to 5 Rh and 2 Si", "bonded_on_the_clean_face": "Si to 5 Rh", "bonds_to_the_slab_Å": {"Si1–Rh(s)": [2.43, 2.43, 2.46, 2.47, 2.49], "Si1–Si(l)": [2.69, 2.7]}, "bader_charge_e": 0.59, "work_function_eV": {"the_layer_alone": 5.2, "with_it": 5.19}, "wavenumbers_cm-1": "234 258 264", "structure_Å": "Si1 0.00 0.00 0.39; Rh(s) -0.16 1.34 -1.63; Rh(s) 0.38 -1.30 -1.64; Rh(s) 2.20 0.45 -0.67; Rh(s) -2.26 0.91 -0.01; Rh(s) -1.70 -1.73 -0.01; Si(l) -0.55 2.64 0.39; Si(l) 0.54 -2.64 0.39"}, "notes": ["Some of the clean face's values are from a cell of another width."], "run_times": ["a search for a fragment's layers with the learned potential PET-MAD (162 atoms): 6,352 s on 16 vCPUs (Intel Xeon).", "anneals by molecular dynamics, and relaxations with a learned potential, and not DFT (128 atoms): 90 s on one shared H100.", "relaxations with a learned potential, and not DFT, 2 runs (128 to 129 atoms): 1 to 3 s each on one shared H100.", "rev-vdW-DF2 relaxation of a slab in our DFT code, 8 runs (128 to 129 atoms): 144 to 336 s each on 16 vCPUs (AMD EPYC, Intel Xeon).", "rev-vdW-DF2 single point on a slab in our DFT code, with a search for lower electronic states, 4 runs (128 to 129 atoms): 62 to 542 s each on 16 vCPUs (AMD EPYC).", "a search for a fragment's poses with the learned potential PET-MAD (129 atoms): 182 s on 16 vCPUs (Intel Xeon).", "r²SCAN+rVV10 single point on a slab in our DFT code, with a search for lower electronic states, 2 runs (128 to 129 atoms): 215 to 254 s each on 16 vCPUs (AMD EPYC).", "optB88-vdW single point on a slab in our DFT code, with a search for lower electronic states, 2 runs (128 to 129 atoms): 70 to 101 s each on 16 vCPUs (AMD EPYC).", "RPBE single point on a slab in our DFT code, with a search for lower electronic states, 2 runs (128 to 129 atoms): 58 to 87 s each on 16 vCPUs (AMD EPYC, Intel Xeon).", "rev-vdW-DF2 force constants of an adsorbate by finite differences in our DFT code (129 atoms): 634 s on 16 vCPUs (Intel Xeon)."]}